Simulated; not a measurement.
{"material": "amorphous Si₉₁B₉ oxynitride with 51% N", "family": "silicate glasses and oxynitrides", "design": {"base": "Si", "second": "B", "second_percent": 9, "third": null, "third_percent": 0, "fourth": null, "fourth_percent": 0, "nitrogen": 51}, "nominal_atomic_percent": {"B": 3.52, "N": 31.06, "O": 29.84, "Si": 35.58}, "method": "One cell of this glass, which learned potentials quenched from the melt and DFT then relaxed. One cell's values scatter about the glass's. Springs kept the hot anions from pairing. So fast a quench leaves more disorder than a real glass has, and the composition may really crystallise or unmix. VASP then calculated the cells in r²SCAN+rVV10 at one k-point, without spin. A cell counts as relaxed if no force is over 0.15 eV/Å. A learned potential proposes how the ions follow a strain or a field, and directions in which it slides are pinned. That can leave one cell's modulus a fifth too high. The moduli are Voigt's averages, an upper bound. Neighbours are counted within 1.32 times the cation's usual distance to its three nearest anions, and their means are over the cations. The mean bond length averages each kind of bond's median. The formation energy is from the elements' crystals and molecules, whose runs had their own cutoff and k-meshes, with no correction. The electrons' responses are plain r²SCAN's. The spectrum is of independent electrons on a finer mesh, with the empty bands raised by HSE06's shift. Tauc's line is fitted where α is 30,000 to 200,000 per cm, and no gap is given where it ends well below the cells' lowest transitions. The index is at 633 nm, from ε∞ in a finite field, with that spectrum's dispersion.", "check_against_measurements": {"summary": "Against measurements on dense films and bulk glasses of oxides and oxynitrides, this method's mean error, and its root-mean-square error in a change, were: density 1% low and 5% (45 cases); Young's modulus 18% low and 21% (29 cases); index 1% high and 3% (34 cases); dielectric constant κ 3% low and 37% (76 cases); Tauc gap 13% low and 23% (31 cases, and 1 with no value). Over amorphous materials of all sorts, they were 1% high and 2% for 50 bond lengths, and 1% high and 13% for 53 coordination numbers. No formation energy or thermal conductivity was compared.", "properties": {"density": {"bar": "met", "least_change_taken_as_resolved": "12%"}, "Young's modulus": {"bar": "missed, with an error in a change of 21% (23% among films), against a bar of 11% and 64% for predicting no change", "least_change_taken_as_resolved": "26%"}, "refractive index": {"bar": "missed, with an error in a change of 4.1% among films, against a bar of 3.5% and 19% for predicting no change", "least_change_taken_as_resolved": "7%"}, "dielectric constant κ": {"bar": "missed, with an error in a change of 37% (45% among films), against a bar of 15% and 90% for predicting no change", "least_change_taken_as_resolved": "57%"}, "Tauc gap": {"bar": "missed, with an error in a change of 23%, against a bar of 9% and 39% for predicting no change", "least_change_taken_as_resolved": "26%"}, "mean bond length": {"bar": "missed, with an error in a change of 2.7% among films, against a bar of 2% and 22% for predicting no change", "least_change_taken_as_resolved": "4%"}, "mean coordination number": {"bar": "missed, with an error in a change of 13% (15% among films), against a bar of 10% and 69% for predicting no change", "least_change_taken_as_resolved": "17%"}}}, "caution": "Some of these results are doubtful; see the notes after them.", "atoms_in_the_cell": {"B": 4, "N": 30, "O": 29, "Si": 34}, "density_g_per_cm3": 2.453, "youngs_modulus_gpa": 112.486, "mean_coordination": 3.842, "mean_bond_length_angstrom": 1.671, "formation_energy_ev_per_atom": -1.815, "static_dielectric_constant": 5.365, "refractive_index": 1.705, "tauc_gap_ev": 5.085, "bulk_modulus_gpa": 71.254, "shear_modulus_gpa": 45.471, "electronic_dielectric_constant": 2.847, "hse06_gap_between_levels_at_gamma_ev": 4.329, "failures": [], "structure_from_the_learned_potential": {"cubic_cell_side_angstrom": 10.869, "positions_angstrom": {"B": [[4.631, 2.434, 2.118], [1.521, 1.564, 9.251], [9.596, 3.876, 6.491], [3.463, 4.339, 1.155]], "N": [[4.295, 9.757, 7.269], [4.344, 5.24, 0.427], [10.025, 3.177, 7.655], [2.026, 4.071, 0.84], [2.567, 7.681, 7.156], [8.978, 5.175, 6.468], [1.758, 9.471, 0.965], [8.372, 9.175, 0.068], [6.964, 9.354, 6.574], [1.767, 7.194, 4.921], [2.593, 9.775, 4.912], [8.575, 7.594, 8.287], [10.451, 9.458, 9.289], [4.098, 7.775, 9.656], [9.081, 2.862, 10.6], [0.871, 0.834, 8.204], [9.471, 7.042, 0.049], [8.487, 2.819, 2.627], [9.942, 3.668, 4.951], [8.413, 5.084, 9.134], [4.498, 2.221, 9.278], [1.594, 2.945, 8.945], [9.97, 9.245, 2.283], [6.306, 9.088, 8.884], [6.6, 6.432, 7.227], [6.494, 6.826, 10.616], [1.329, 2.451, 5.86], [1.344, 4.765, 3.611], [7.61, 4.975, 0.925], [7.711, 0.235, 1.967]], "O": [[10.845, 4.695, 9.88], [2.145, 9.533, 8.976], [6.015, 0.96, 7.407], [7.955, 7.544, 2.387], [4.067, 3.671, 2.222], [5.361, 10.241, 4.733], [6.329, 7.797, 4.419], [5.719, 6.182, 2.463], [7.1, 2.761, 8.867], [0.565, 9.386, 6.662], [5.69, 2.074, 2.954], [3.992, 10.508, 10.359], [5.877, 9.394, 0.636], [7.278, 0.532, 10.143], [4.113, 5.709, 6.09], [0.947, 7.286, 2.379], [8.052, 9.724, 4.183], [7.691, 5.515, 4.072], [4.65, 5.306, 8.643], [2.119, 0.996, 10.393], [4.17, 1.559, 1.172], [5.612, 3.665, 7.015], [9.69, 0.783, 3.854], [1.53, 5.042, 6.291], [0.387, 2.511, 2.77], [2.311, 5.644, 9.572], [6.7, 2.452, 0.738], [10.13, 6.393, 4.191], [10.264, 4.543, 1.643]], "Si": [[7.121, 1.844, 2.201], [6.928, 6.758, 3.347], [5.281, 5.275, 7.171], [8.208, 5.989, 7.746], [5.919, 10.237, 7.652], [0.678, 8.797, 1.894], [0.757, 2.389, 7.417], [2.409, 10.148, 10.543], [1.095, 3.908, 5.159], [2.584, 6.291, 6.165], [8.934, 8.15, 1.272], [4.009, 10.013, 5.597], [8.923, 10.451, 3.046], [5.974, 5.665, 0.941], [0.862, 3.961, 2.136], [8.84, 3.814, 1.236], [1.777, 8.652, 5.843], [7.057, 8.08, 7.692], [9.307, 8.395, 9.673], [3.966, 1.291, 10.456], [1.523, 4.295, 10.007], [9.848, 2.381, 3.607], [9.601, 3.861, 9.254], [8.096, 6.056, 10.528], [0.562, 10.02, 8.168], [9.113, 5.291, 4.777], [5.682, 8.317, 10.259], [7.561, 2.125, 10.253], [3.857, 6.037, 9.816], [0.846, 6.425, 3.766], [7.249, 10.304, 0.48], [5.668, 2.425, 8.134], [6.708, 9.292, 4.928], [3.403, 8.605, 8.275]]}}, "structure_relaxed_by_dft": {"cubic_cell_side_angstrom": 10.841, "positions_angstrom": {"B": [[4.616, 2.421, 2.131], [1.533, 1.561, 9.214], [9.584, 3.867, 6.482], [3.454, 4.322, 1.149]], "N": [[4.261, 9.739, 7.244], [4.337, 5.215, 0.411], [9.993, 3.148, 7.632], [2.023, 4.055, 0.823], [2.559, 7.657, 7.138], [8.991, 5.175, 6.452], [1.823, 9.46, 0.994], [8.34, 9.142, 0.095], [6.932, 9.35, 6.552], [1.746, 7.17, 4.907], [2.539, 9.775, 4.915], [8.566, 7.595, 8.264], [10.418, 9.471, 9.305], [4.073, 7.765, 9.651], [9.058, 2.838, 10.577], [0.885, 0.827, 8.163], [9.453, 7.028, 0.056], [8.468, 2.806, 2.638], [9.927, 3.655, 4.928], [8.391, 5.075, 9.109], [4.469, 2.275, 9.26], [1.597, 2.937, 8.898], [9.965, 9.22, 2.278], [6.285, 9.063, 8.857], [6.611, 6.425, 7.177], [6.477, 6.814, 10.599], [1.328, 2.428, 5.825], [1.35, 4.739, 3.591], [7.593, 4.956, 0.927], [7.701, 0.233, 1.97]], "O": [[10.814, 4.678, 9.84], [2.122, 9.502, 8.96], [5.972, 0.971, 7.398], [7.937, 7.509, 2.409], [4.054, 3.661, 2.223], [5.327, 10.224, 4.712], [6.29, 7.781, 4.415], [5.686, 6.149, 2.462], [7.082, 2.754, 8.849], [0.522, 9.327, 6.661], [5.668, 2.055, 2.973], [4.006, 10.493, 10.282], [5.844, 9.366, 0.656], [7.222, 0.525, 10.127], [4.106, 5.695, 6.044], [0.953, 7.251, 2.341], [8.034, 9.689, 4.172], [7.651, 5.489, 4.086], [4.657, 5.337, 8.593], [2.125, 0.999, 10.366], [4.165, 1.55, 1.171], [5.615, 3.668, 6.982], [9.666, 0.775, 3.876], [1.524, 5.019, 6.279], [0.392, 2.48, 2.744], [2.308, 5.633, 9.523], [6.685, 2.453, 0.754], [10.103, 6.364, 4.149], [10.239, 4.522, 1.637]], "Si": [[7.1, 1.834, 2.22], [6.89, 6.729, 3.353], [5.286, 5.279, 7.121], [8.213, 5.984, 7.726], [5.884, 10.217, 7.635], [0.709, 8.778, 1.883], [0.757, 2.374, 7.382], [2.421, 10.128, 10.51], [1.098, 3.893, 5.137], [2.575, 6.274, 6.146], [8.917, 8.114, 1.296], [3.972, 9.989, 5.569], [8.915, 10.42, 3.043], [5.959, 5.638, 0.936], [0.865, 3.934, 2.117], [8.814, 3.787, 1.239], [1.747, 8.624, 5.831], [7.049, 8.074, 7.663], [9.287, 8.382, 9.665], [3.97, 1.304, 10.425], [1.521, 4.285, 9.963], [9.835, 2.367, 3.603], [9.569, 3.837, 9.227], [8.078, 6.042, 10.507], [0.545, 9.996, 8.152], [9.091, 5.271, 4.761], [5.658, 8.301, 10.239], [7.535, 2.111, 10.235], [3.853, 6.025, 9.783], [0.853, 6.399, 3.732], [7.219, 10.27, 0.497], [5.646, 2.443, 8.116], [6.679, 9.279, 4.908], [3.391, 8.582, 8.259]]}}, "notes_on_the_results": {"known_limit": "Over the 6 cells of amorphous Si₉₁B₉ oxynitride with 51% N, 3 of the 21 B atoms have only two neighbours. The learned potential's fast quench often leaves such atoms, so boron's coordination here, and the properties that depend on it, needn't be a real glass's. "}, "run_times": ["melt and quench on the learned potential PET-MAD-S 1.6 (with VASP's single points, to correct its pressure), 6 runs (97 to 102 atoms): 6,918 to 7,133 s each on 4 vCPUs (AMD EPYC).", "r²SCAN+rVV10 relaxation in VASP, 6 runs (97 to 102 atoms): 196 to 12,083 s each on 16 vCPUs (AMD EPYC, Intel Xeon).", "r²SCAN response to a field in VASP, 3 runs (97 to 100 atoms): 576 to 687 s each on 16 vCPUs (AMD EPYC, Intel Xeon).", "r²SCAN response to a field in VASP (again, by damped steps, as the Born charges had missed their sum rule) (100 atoms): 939 s on 16 vCPUs (Intel Xeon).", "r²SCAN+rVV10 force constants in VASP, 3 runs (97 to 100 atoms): 219 to 499 s each on 16 vCPUs (AMD EPYC, Intel Xeon).", "r²SCAN+rVV10 elastic constants in VASP, 6 runs (97 to 102 atoms): 328 to 7,191 s each on 16 vCPUs (AMD EPYC, Intel Xeon).", "HSE06 levels in VASP, 4 runs (97 to 102 atoms): 74 to 606 s each on 16 vCPUs (AMD EPYC).", "r²SCAN optical spectrum in VASP, 4 runs (97 to 102 atoms): 356 to 1,344 s each on 16 vCPUs (AMD EPYC, Intel Xeon).", "r²SCAN response to a field in VASP, with no result: 871 s on 16 vCPUs (Intel Xeon)."]}